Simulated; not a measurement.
{"film": "CoAl", "face": "CoAl(110)", "precursor": "Co(tmeda)Cl2", "co_reactants": ["AlH3(N(CH3)3)"], "abbreviations": {"tmeda": "tetramethylethylenediamine, C6H16N2"}, "about": "A calculated cycle of thermal atomic layer deposition (ALD), in growth on one face of the film itself, so it says nothing of nucleation on another material. Its values are calculated, and use a measurement only where they say so. The precursor and the process may never have been tried, and volatility wasn't calculated. * marks an adsorbed species, (g) a gas and (s) a solid. Formulas show which atoms are joined, and no multiple bonds.", "caveat": "In rev-vdW-DF2's tests of this slab with Cl, CO and an adatom, a finer k-mesh than the energies' moved an energy of adsorption by up to 0.02 eV (0.8%), a wider cell (where the site was the same) by 0.006 eV (0.3%), and more held layers by 0.04 eV (1.9%), where the percentages are of those energies' mean size. The clean slab has no moment in rev-vdW-DF2, but r²SCAN+rVV10 has a magnetic state that is 41 meV an atom lower, which isn't used.", "series": ["Thermal ALD on CoAl(110) with AlH3(N(CH3)3), in which the metal's precursor changes", "Thermal ALD on CoAl(110) from Co(tmeda)Cl2, in which the co-reactant changes", "Thermal ALD from Co(tmeda)Cl2 and AlH3(N(CH3)3), in which the film or its face changes"], "conditions": "Co(tmeda)Cl2 at 10 Pa for 2 s, then AlH3(N(CH3)3) at 100 Pa for 10 s, each followed by 5 s in vacuum.", "method": {"slab": "The slab was cut from the crystal at rev-vdW-DF2's lattice (a = 2.839 Å), and is 6.2 Å thick, with its lowest 50% of atoms held and Al and Co outermost. It's the face that NiAl and RhAl have lowest in rev-vdW-DF2, and its surface energy is 5% above that of CoAl's own lowest, (210), at the middle of the film's range of chemical potentials.", "dft": "Plane-wave PAW DFT in our DFT code. Each adsorbed fragment and each step was calculated alone on a slab about 11 to 14 Å wide. Learned potentials proposed poses and paths, and rev-vdW-DF2 gave the structures and the adsorbates' harmonic vibrations. r²SCAN+rVV10, optB88-vdW and RPBE are single points on those. optB88-vdW is close kin to rev-vdW-DF2, so their agreement shows little. RPBE has no dispersion, and can leave a molecule unbound on those structures, which acts as a false barrier to its landing, so its kinetics means little for bulky precursors. r²SCAN+rVV10 would make this slab a magnet, so for states with a moment it ran without spin, and rev-vdW-DF2's change with spin was added. ", "network": "The steps were listed by rule: the loss of each ligand, the scissions of small fragments, chosen transfers of H and of ligands, and the ways to volatile products. A step outside that list may be faster. A metal complex or silane that any of our cycles doses is taken only in the pose in which it lands, even where a step makes it on the face. Some have a form that is lower by 0.2 to about 2 eV, so such a step can be far too slow. A larger ligand breaks down only by the one or two routes that a rough search with the learned potential PET-MAD found easiest, and takes H in one order. That choice matters: for one Ru precursor, adding other cycles' carbon fragments cut the growth 7 to 600 times, and the precursor's own deposition thousands of times. The co-reactant by itself runs on all this cycle's steps, which depend on the precursor's ligands, so its own deposit, and whether growth counts as self-limited, can differ greatly between cycles on one face.", "rates": "Harmonic transition-state theory, on the adsorbates' own modes less a saddle's lowest, with those under 50 cm⁻¹ raised to that, and ideal gases with their full entropy. There's no tunnelling, and equivalent paths count once. Diffusion and a molecule's landing in its adsorbed state are assumed to have no barrier. An atom joins or leaves a solid, with no barrier, as a bare adatom. On a flat face a lone one usually lies well above the solid, so the last ligand may leave more easily at a real step or island. A metal atom can also do so with one of the face's O, as at a kink, and in a further run with one halogen. Either can give etching, which may or may not be real. Where DFT's layers of a compound film's own elements, or of Al or Zn, gather into islands, atoms also pass straight between those and the solids, which can speed etching as well as growth, though a step's values are a lone adatom's. Other atoms first have to leave theirs.", "simulation": "Our own mean-field rate equations, with 15 sites a nm² and nothing fitted to measurements, ran from the clean face for up to 100 cycles. Residues can go on building up for thousands, so even a growth that isn't marked as still changing may later fall, or stop. By-products never return, one with a metal, Si or B but no C or H leaves no faster than its vapour pressure in that functional allows (where it isn't also a reactant, and the calculated solids and 100 Pa of O2 can make it up; RPBE's is often many powers of ten above the others', and can give false etching), and the face keeps its structure. In a cycle, residues stay on top and block the face, and a solid that their chemical potentials favour is only noted. The precursor was also run by itself, on the steps that all its cycles on this face share, and once more with its metal's carbides, nitrides, oxides and phosphides free to grow and one atomic layer of the film within reach. Any carbon of its own can also become graphite, with no barrier, in a third such run, and in no other. In those three its own O, and its N except on a nitride, are crowded as its other fragments are. No other solid has a surface of its own, so the model can miss the growth of an oxide that ends a real window. The cycles ended sooner only where they repeated exactly, or were very slow to integrate. Any others are marked as still changing if their deposit varied by over 5% plus 0.005 atoms a nm² in the last 30, unless they swing. A swing's mean can depend on the time steps. The metal and each calculated compound of the film's two elements can grow, with no barrier to nucleation or to mixing, though a bare metal atom reaches a compound only through its pure solid, and one atomic layer of the earlier film can react in each cycle, or in the whole of a reactant's run by itself. Many windows rest on that depth. Bare foreign adatoms that are under 1e-20 a site name no solid, unless the face also holds islands of them, or bare carbon chains.", "crowding": "A fragment's binding weakens as in DFT's layers of it, or of one with the same two or more atoms other than H, and steeply beyond the densest, which a small cell can make too sharp for a large ligand. Any other, and NH3, is raised by the layer's spreading pressure times its van der Waals footprint, and if it's volatile by at most its binding. Any attraction in DFT's layers is left out, unless single atoms gather into islands. A gas with a calculated vapour pressure counts as volatile above 1e-4 Pa, a sharp switch that can itself start or stop the growth. Only this cycle's own layers lend their curves, so another cycle on this face may crowd the same fragment differently. A molecule that may lie on top of the layer takes almost no room, so one that evaporates slowly can pile up past a layer. A metal complex's saddle is raised as its reactants are, and any other by the mean of its two sides. There are no hydrogen bonds between unlike species, so NH3 and H2O are hindered too much. In 5678 of our rev-vdW-DF2 calculations of a fragment or a saddle in a layer of another, made after this rule was chosen, the mean rise was 0.52 eV, and 0.80 eV by this rule, whose mean error was 0.50 eV (77% of the rises' mean size). 40% of those layers were of O, CO, Cl or F, and 75% on pure metals. A full layer can jam, since a step's products need their whole size in it, which can give a false lack of growth. Growth can be very sensitive to those sizes: making one residue 7% smaller cut one cycle's a hundredfold, and giving fragments that differ only in H their own sizes, in place of one, moved some onsets by over 200 K, in several functionals alike. The model also assumes that H crowds only H, that bare metal atoms crowd only each other, that a co-reactant's own O, N, halogen, Si, B, Al or Zn species crowd only each other (but for O beside a halide or oxide precursor), and that all the rest crowd each other. In DFT's layers those groups do crowd each other. The assumption stands in for a real layer's defects and for reactions on top of it, so the groups' amounts can add up to more than a real face holds. One further run has a single group. Where a layer was calculated in two cells, and its lone fragment binds more strongly in the wider one than in the narrower, that gain is left out, as is any smaller repulsion. Once off its Al, the alane's amine is crowded with the precursor's residues, on its own layer's curve, but is raised by at most its binding."}, "checks_against_measurements": ["This model missed our pass mark against published processes (70% of each outcome right, and temperatures within 50 K, better than guessing their median and 75% in order). So did an earlier version, whose cases guided its changes. It ran at its own doses, on flat faces, and is fitted to no case, but wasn't built blind to any. Growth counted, self-limited or not, at any temperature that the paper tried, unless one foreign solid stayed favoured. The figures are rev-vdW-DF2's. Its new cases are too few for a pass. Of 6 processes that grew the metal, it grew it in 3, but all of those are just old cases with one more dose. In 6 that grew an oxide or a nitride, it grew no metal, but nothing else either. For 7 precursors, its temperatures of decomposition were a mean 219 K from the published ones (42% of the absolute temperature; +162 K with its sign), or 120 K (23%; +40 K) if their carbon can become graphite, against 85 K for guessing their median. Many of the published ones are only upper bounds, and one is disputed. On the old cases, which are no test of the changes, it grew the metal in 19 of the 24 that did (RPBE in 4, and rev-vdW-DF2 in 2 if every adsorbate crowds every other), and wrongly in 3 of the 11 that didn't. It was off by 78 K (16%; +58 K) in 18 lowest reported temperatures of growth, against 47 K for guessing, and by 267 K (50%; +255 K) in 8 of decomposition, or 126 K (24%; +37 K) with graphite, against 86 K. Temperatures outside 50 to 650 °C count as those ends, and without graphite 9 of the 15 precursors didn't decompose below 650 °C. Most of the processes that grew the metal burn the ligands of Ru, Rh or Ir, and none confirms the model's growth from a chloride, or of a silicide or an aluminide.", "Against the tabulated enthalpies of 26 whole reactions of 12 precursors (halides, carbonyls and RuO₄), for each molecule of precursor, the mean absolute error was 1.57 eV (47% of the mean size) in rev-vdW-DF2, 1.59 (47%) in r²SCAN+rVV10, 1.94 (57%) in optB88-vdW and 1.76 (52%) in RPBE. Every one was too far uphill in every method, so the methods' spread doesn't show this error. VASP repeated three of them in all but RPBE, and was a further 0.05 to 0.36 eV uphill (2% to 13% of the error). In rev-vdW-DF2, 93 differences between them of over 0.3 eV (5.1 on average) were 15% off, and 95% had the right sign. So rev-vdW-DF2 missed our pass mark (0.5 eV and 15%). For 3 that burn two precursors' ligands, the mean absolute error was 5.53 eV (8.9% of the mean size) in rev-vdW-DF2, 4.46 (7.1%) in r²SCAN+rVV10, 5.67 (9.1%) in optB88-vdW and 4.88 (7.8%) in RPBE. So rev-vdW-DF2 missed our pass mark (the same).", "Against 15 barriers of small molecules on Ru, Rh, Ir and NiAl, derived from measurements (three are those of functionals that match molecular beams, one of them RPBE), the mean absolute error was 0.41 eV (46% of the mean size) in rev-vdW-DF2, 0.50 (55%) in r²SCAN+rVV10, 0.35 (39%) in optB88-vdW and 0.16 (18%) in RPBE. On average rev-vdW-DF2 put the 7 from the gas 0.56 eV (77%) too low, the 5 splittings on the surface 0.29 eV (31%) too low and the 3 recombinations 0.28 eV (22%) too high. In rev-vdW-DF2, 29 differences between them of over 0.2 eV (0.87 on average) were 58% off, and 86% had the right sign. So rev-vdW-DF2 missed our pass mark (0.2 eV and 25%, with differences under 50% off and 85% right in sign). RPBE met it. Trends between faces are barely tested. No measured case had a halogen, a precursor or a large ligand, or was on Mo or a silicide.", "Against 9 binding energies of H, O and small molecules on Ru, Rh and Ir, derived from measurements, the mean absolute error was 0.33 eV (29% of the mean size) in rev-vdW-DF2, 0.49 (43%) in r²SCAN+rVV10, 0.33 (29%) in optB88-vdW and 0.29 (25%) in RPBE. In rev-vdW-DF2, all of them were too strong. RPBE's error is mostly that of NH₃ and two alkanes, which it binds too weakly or not at all. In rev-vdW-DF2, 7 differences between them of over 0.2 eV (0.61 on average) were 25% off, and 100% had the right sign. So rev-vdW-DF2 missed our pass mark (0.2 eV and 25%, with differences under 50% off and 85% right in sign). Trends between faces are barely tested. No measured case had a halogen, a precursor or a large ligand, or was on Mo or a compound."], "this_network": {"fragments": 113, "steps": {"with a saddle": 148, "with no saddle on their lowest proposed path": 5, "with an estimated top": 8, "dropped, since a fragment of theirs falls apart by itself": 1}, "layers": 17}, "how_steps_are_given": "Each functional's list is the reaction energy and the barrier (electronic, in eV), and log10 of the rate constant per second at 200, 300 and 400 °C. All are for the bare face, and count from reactants that lie apart, so crowding changes them. A rate is the constant times each reactant's coverage, and a landing's is for one site at its dose's pressure. The bonds and the prefactor are rev-vdW-DF2's, and the prefactor goes with the electronic barrier at 300 °C. The lists of fastest steps rank only scissions, chosen transfers and desorption, and not additions or most other reverse steps, which may be faster.", "cycle": {"simulation": "rev-vdW-DF2's at 250 °C", "outcome": "the cycles deposit an excess of the co-reactant's metal, off the film's composition, with solid C favoured; the co-reactant by itself, from the clean face, goes on depositing its own metal", "its last cycle's balance for each Co atom, to two figures, without traces but with side reactions, which an endless supply of gas can make huge": "Co(tmeda)Cl2(g) + 1.2e+06 AlH3(N(CH3)3)(g) → 0.021 Co2Al5(s) + 0.48 Co2Al9(s) + 1.2e+06 Al(s) + 0.084 AlHCl2(g) + 1.8 AlCl(g) + 1.2e+06 N(CH3)3(g) + 2.7 C2H4(g) + 2.8 HCN(g) + 1.8e+06 H2(g) + 0.095 CH4(g)", "doubt": "For its gases to leave at 250 °C, the model's crowding has to weaken their binding: AlCl's by at least 1.2 eV. On a real face they may stay, or react in another way.", "route": "One closed route along that cycle's net flows, for one unit of Co2Al9. Others run beside it, so its net reaction needn't be the balance.", "net": {"reaction": "2 Co(tmeda)Cl2(g) + 13 AlH3(N(CH3)3)(g) → Co2Al9(s) + 4 AlCl(g) + 13 N(CH3)3(g) + 4 C2H4(g) + 4 HCN(g) + 51/2 H2(g)", "electronic energy, and free energy at 200, 300 and 400 °C with each gas at 1 bar, in eV": {"rev-vdW-DF2": [10.08, -15.31, -19.95, -24.63], "r²SCAN+rVV10": [15.17, -10.22, -14.86, -19.54], "optB88-vdW": [11.87, -13.51, -18.15, -22.83], "RPBE": [4.44, -20.95, -25.59, -30.27]}, "agreement": "The functionals agree on the sign at 300 °C, where they differ by up to 10.73 eV, or 55% of its mean size.", "by_other_methods": {"about": "Enthalpy at 298 K, partly from measurement. The gases and the solid's free atoms are in each method, in Gaussians, with rev-vdW-DF2's vibrations. The atoms condense by their elements' measured enthalpies of sublimation (CRC Handbook, 2000), and a compound forms from its elements in rev-vdW-DF2. It has no spin–orbit coupling, whose lowering of a heavy atom would put deposition further downhill. No rate or simulation uses it. Against the tabulated enthalpies of 12 reductions of gaseous halides and oxides by H₂, the mean absolute error was 0.46 eV (20% of the mean size) in ωB97M-V, 0.55 (23%) in ωB97M(2) and 0.35 (15%) in CCSD(T). So ωB97M-V missed our pass mark (0.5 eV and 15%). On the 26 reactions by which the slabs' methods were checked, the mean absolute error was 0.72 eV (21% of the mean size) in ωB97M-V, 0.85 (25%) in ωB97M(2) and 0.32 (9.4%) in CCSD(T). On the 3 that burn ligands, the mean absolute error was 1.68 eV (2.7% of the mean size) in ωB97M-V, 1.68 (2.7%) in ωB97M(2) and 0.32 (2.1%) in CCSD(T) (on the 1 that gave a value). No scored case had Rh or Ir. The double hybrid ωB97M(2) can break down on Ni and Co complexes: it gives 4.0 eV for Ni(CO)4 → Ni + 4 CO, over twice CCSD(T)'s 1.9. No scored case had Co.", "enthalpy_at_25_°C_eV": {"ωB97M-V": 11.22, "ωB97M(2)": 11.58}}}, "doses": [{"dose": "Co(tmeda)Cl2", "sum": "2 Co(tmeda)Cl2(g) + 13 Al* → Co2Al9(s) + 4 AlCl* + 4 HCN(g) + 13 H2(g) + 2 CHC* + 2 C2*", "steps": [{"step": "Co(tmeda)Cl2(g) → Co(tmeda)Cl2*", "times": "2", "rev-vdW-DF2": [-2.05, 0.0, 3.7, 3.7, 3.6], "r²SCAN+rVV10": [0.0, 3.7, 3.7, 3.6], "optB88-vdW": [-2.04, 0.0, 3.7, 3.7, 3.6], "RPBE": [-0.16, 0.0, -1.1, -1.3, -1.3]}, {"step": "Co(tmeda)Cl2* → Co(tmeda)Cl* + Cl*", "times": "2", "rev-vdW-DF2": [-0.96, 0.02, 12.3, 12.3, 12.3], "r²SCAN+rVV10": [0.0, 12.7, 12.6, 12.6], "optB88-vdW": [-0.93, 0.02, 12.2, 12.3, 12.3], "RPBE": [-0.85, 0.04, 12.1, 12.1, 12.2], "bonds_at_the_saddle": "Co–Cl 2.83 Å", "log10_prefactor": 12.5}, {"step": "Co(tmeda)Cl* → Co(tmeda)* + Cl*", "times": "2", "rev-vdW-DF2": [0.04, 12.3, 12.4, 12.5], "r²SCAN+rVV10": [11.4, 11.6, 11.8], "optB88-vdW": [-0.66, 0.04, 12.4, 12.5, 12.5], "RPBE": [-0.79, 0.0, 12.8, 12.8, 12.8], "bonds_at_the_saddle": "Co–Cl 2.93 Å", "log10_prefactor": 12.8}, {"step": "Co(tmeda)* → Co(CH3N(CH2)CH2CH2N(CH3)CH3)* + H*", "times": "2", "rev-vdW-DF2": [-0.01, 0.91, 4.5, 5.9, 6.9], "r²SCAN+rVV10": [0.87, 4.9, 6.2, 7.2], "optB88-vdW": [0.17, 1.02, 3.3, 4.9, 6.1], "RPBE": [0.4, 1.17, 1.7, 3.6, 5.0], "bonds_at_the_saddle": "C–H 1.49 Å", "log10_prefactor": 13.9}, {"step": "Co(CH3N(CH2)CH2CH2N(CH3)CH3)* → Co* + CH3N(CH2)CH2CH2N(CH3)CH3*", "times": "2", "note": "Its top is the highest of several saddles.", "rev-vdW-DF2": [0.44, 1.47, -1.9, 0.8, 2.8], "r²SCAN+rVV10": [1.78, -5.2, -1.9, 0.4], "optB88-vdW": [0.48, 1.42, -1.4, 1.3, 3.1], "RPBE": [0.57, 1.3, -0.1, 2.3, 4.0], "bonds_at_the_saddle": "Co–N 3.58 Å", "log10_prefactor": 13.7}, {"step": "CH3N(CH2)CH2CH2N(CH3)CH3* → CH3N(CH)CH2CH2N(CH3)CH3* + H*", "times": "2", "rev-vdW-DF2": [-0.47, 0.24, 11.5, 11.8, 12.0], "r²SCAN+rVV10": [-0.5, 0.27, 11.3, 11.6, 11.9], "optB88-vdW": [-0.42, 0.28, 11.1, 11.5, 11.8], "RPBE": [-0.61, 0.29, 11.0, 11.4, 11.7], "bonds_at_the_saddle": "C–H 1.64 Å", "log10_prefactor": 14.0}, {"step": "CH3N(CH)CH2CH2N(CH3)CH3* → CH3N(CH)CH2CH2N(CH2)CH3* + H*", "times": "2", "rev-vdW-DF2": [-0.24, 0.91, 3.5, 5.0, 6.0], "r²SCAN+rVV10": [-0.45, 0.71, 5.6, 6.7, 7.5], "optB88-vdW": [-0.08, 1.06, 1.9, 3.6, 4.8], "RPBE": [0.36, 1.34, -1.1, 1.2, 2.7], "bonds_at_the_saddle": "C–H 1.50 Å", "log10_prefactor": 12.9}, {"step": "CH3N(CH)CH2CH2N(CH2)CH3* → CH3N(C)CH2CH2N(CH2)CH3* + H*", "times": "2", "rev-vdW-DF2": [-1.38, 11.8, 12.2, 12.5], "r²SCAN+rVV10": [-1.43, 0.29, 11.5, 12.0, 12.3], "optB88-vdW": [-1.35, 11.8, 12.3, 12.6], "RPBE": [-1.53, 13.0, 13.1, 13.1], "bonds_at_the_saddle": "C–H 1.43 Å", "log10_prefactor": 14.5}, {"step": "CH3N(C)CH2CH2N(CH2)CH3* → CH3N(C)CH2CH2N(CH)CH3* + H*", "times": "2", "rev-vdW-DF2": [-0.37, 0.23, 11.7, 12.0, 12.2], "r²SCAN+rVV10": [-0.35, 0.24, 11.5, 11.8, 12.1], "optB88-vdW": [-0.35, 11.3, 11.7, 11.9], "RPBE": [-0.35, 0.27, 11.3, 11.6, 11.9], "bonds_at_the_saddle": "C–H 1.64 Å", "log10_prefactor": 14.0}, {"step": "CH3N(C)CH2CH2N(CH)CH3* → CH3N(C)CH2CH2N(C)CH3* + H*", "times": "2", "note": "Its lowest proposed path had no saddle. Any further barrier is the height of a pose on that path over the lowest one.", "rev-vdW-DF2": [-0.89, 0.01, 13.0, 13.1, 13.1], "r²SCAN+rVV10": [-1.06, 0.0, 13.0, 13.1, 13.1], "optB88-vdW": [0.09, 13.0, 13.1, 13.1], "RPBE": [-0.97, 0.0, 13.0, 13.1, 13.1], "log10_prefactor": 13.2}, {"step": "CH3N(C)CH2CH2N(C)CH3* → CH3N(C)CH2CH2N(C)CH2* + H*", "times": "2", "rev-vdW-DF2": [0.36, 1.29, 0.7, 2.8, 4.4], "r²SCAN+rVV10": [0.3, 1.26, 1.0, 3.1, 4.6], "optB88-vdW": [0.45, 1.4, -0.4, 1.9, 3.6], "RPBE": [0.57, 1.51, -1.6, 1.0, 2.8], "bonds_at_the_saddle": "C–H 1.46 Å", "log10_prefactor": 14.2}, {"step": "CH3N(C)CH2CH2N(C)CH2* → CH3N(C)CH2CH2NC* + CH2*", "times": "2", "rev-vdW-DF2": [-0.48, 0.84, 4.9, 6.3, 7.4], "r²SCAN+rVV10": [-0.69, 0.89, 4.4, 5.9, 7.0], "optB88-vdW": [-0.47, 0.83, 5.0, 6.4, 7.4], "RPBE": [-0.67, 0.75, 5.9, 7.2, 8.1], "bonds_at_the_saddle": "N–C 2.00 Å", "log10_prefactor": 13.7}, {"step": "CH3N(C)CH2CH2NC* → CH3N(C)CH2CHNC* + H*", "times": "2", "rev-vdW-DF2": [0.01, 1.34, 1.1, 3.2, 4.7], "r²SCAN+rVV10": [0.01, 1.43, 0.1, 2.4, 4.1], "optB88-vdW": [0.11, 1.41, 0.3, 2.6, 4.2], "RPBE": [1.56, -1.3, 1.3, 3.1], "bonds_at_the_saddle": "C–H 1.72 Å", "log10_prefactor": 15.0}, {"step": "CH3N(C)CH2CHNC* → CH3N(C)CH2CH* + CN*", "times": "2", "rev-vdW-DF2": [-0.22, 4.4, 5.9, 7.0], "r²SCAN+rVV10": [-0.53, 0.77, 5.5, 6.9, 7.8], "optB88-vdW": [0.92, 3.9, 5.5, 6.7], "RPBE": [-0.14, 1.03, 2.7, 4.5, 5.8], "bonds_at_the_saddle": "N–C 1.90 Å", "log10_prefactor": 13.6}, {"step": "CH3N(C)CH2CH* → CH3N(C)CH2C* + H*", "times": "2", "rev-vdW-DF2": [-0.66, 0.09, 12.8, 12.9, 13.0], "r²SCAN+rVV10": [-0.7, 12.5, 12.6, 12.7], "optB88-vdW": [-0.65, 12.6, 12.7, 12.8], "RPBE": [-0.65, 12.5, 12.6, 12.7], "bonds_at_the_saddle": "C–H 1.54 Å", "log10_prefactor": 13.7}, {"step": "CH3N(C)CH2C* → CH3NC* + CH2C*", "times": "2", "rev-vdW-DF2": [-0.17, 1.04, 4.2, 6.0, 7.3], "r²SCAN+rVV10": [-0.31, 1.17, 2.8, 4.9, 6.3], "optB88-vdW": [-0.2, 0.95, 5.1, 6.8, 8.0], "RPBE": [-0.11, 0.98, 4.9, 6.6, 7.8], "bonds_at_the_saddle": "C–N 2.21 Å", "log10_prefactor": 15.2}, {"step": "CH3NC* → CH2NC* + H*", "times": "2", "rev-vdW-DF2": [0.14, 1.6, 3.4, 4.7], "r²SCAN+rVV10": [1.17, 1.3, 3.1, 4.5], "optB88-vdW": [0.17, 1.2, 0.9, 2.9, 4.2], "RPBE": [0.1, 1.34, -0.5, 1.6, 3.2], "bonds_at_the_saddle": "C–H 1.70 Å", "log10_prefactor": 13.5}, {"step": "CH2NC* → CN* + CH2*", "times": "2", "rev-vdW-DF2": [-0.41, 5.7, 6.9, 7.7], "r²SCAN+rVV10": [-0.77, 0.57, 6.8, 7.8, 8.5], "optB88-vdW": [-0.32, 5.2, 6.4, 7.3], "RPBE": [-0.07, 0.87, 3.6, 5.2, 6.2], "bonds_at_the_saddle": "N–C 1.79 Å", "log10_prefactor": 12.8}, {"step": "CH2C* → CHC* + H*", "times": "2", "rev-vdW-DF2": [-0.02, 0.9, 5.2, 6.7, 7.7], "r²SCAN+rVV10": [-0.06, 0.91, 5.2, 6.6, 7.7], "optB88-vdW": [0.0, 0.95, 4.7, 6.3, 7.4], "RPBE": [0.16, 0.97, 4.5, 6.1, 7.2], "bonds_at_the_saddle": "C–H 1.48 Å", "log10_prefactor": 14.6}, {"step": "CH2* → CH* + H*", "times": "4", "rev-vdW-DF2": [-0.65, 0.05, 12.9, 12.9, 12.9], "r²SCAN+rVV10": [-0.65, 0.06, 12.8, 12.8, 12.9], "optB88-vdW": [-0.65, 0.06, 12.7, 12.8, 12.8], "RPBE": [-0.62, 0.06, 12.8, 12.8, 12.9], "bonds_at_the_saddle": "C–H 1.50 Å", "log10_prefactor": 13.3}, {"step": "Al* + Cl* → AlCl*", "times": "4", "rev-vdW-DF2": [-0.5, 0.47, 8.1, 9.0, 9.6], "r²SCAN+rVV10": [-0.5, 0.58, 6.9, 8.0, 8.8], "optB88-vdW": [-0.57, 0.42, 8.6, 9.4, 9.9], "RPBE": [-0.92, 0.36, 9.2, 9.9, 10.4], "bonds_at_the_saddle": "Al–Cl 2.60 Å", "log10_prefactor": 13.1}, {"step": "CH* → C* + H*", "times": "4", "rev-vdW-DF2": [-0.14, 0.9, 4.3, 5.9, 6.9], "r²SCAN+rVV10": [-0.25, 0.85, 4.9, 6.3, 7.3], "optB88-vdW": [-0.1, 0.95, 3.8, 5.4, 6.6], "RPBE": [0.11, 1.8, 3.8, 5.2], "bonds_at_the_saddle": "C–H 1.53 Å", "log10_prefactor": 13.8}, {"step": "CN* + H* → HCN*", "times": "4", "rev-vdW-DF2": [0.03, 1.0, 2.5, 4.3, 5.7], "r²SCAN+rVV10": [0.03, 1.07, 1.7, 3.7, 5.1], "optB88-vdW": [0.02, 1.03, 2.2, 4.1, 5.4], "RPBE": [0.11, 0.99, 2.5, 4.4, 5.7], "bonds_at_the_saddle": "C–H 1.41 Å", "log10_prefactor": 13.1}, {"step": "HCN* → HCN(g)", "times": "4", "rev-vdW-DF2": [2.29, 2.29, -6.8, -2.6, 0.3], "r²SCAN+rVV10": [2.67, 2.67, -10.8, -5.9, -2.5], "optB88-vdW": [2.17, 2.17, -5.5, -1.6, 1.2], "RPBE": [1.47, 1.47, 1.9, 4.6, 6.4], "log10_prefactor": 17.5}, {"step": "2 C* → C2*", "times": "2", "rev-vdW-DF2": [0.5, 1.68, -4.3, -1.2, 1.0], "r²SCAN+rVV10": [0.77, 1.94, -7.0, -3.5, -1.0], "optB88-vdW": [0.38, 1.67, -4.2, -1.1, 1.1], "RPBE": [0.2, 1.73, -4.9, -1.7, 0.6], "bonds_at_the_saddle": "C–C 2.00 Å", "log10_prefactor": 13.6}, {"step": "2 H* → H2*, with no saddle by assumption", "times": "13", "note": "Many starts of H2* fell apart as they relaxed on the learned potential PET-MAD, so the simulation lets it split and rejoin with no saddle, beside any path that has one. DFT didn't test that.", "reaction_energy_eV": {"rev-vdW-DF2": 1.43, "r²SCAN+rVV10": 1.67, "optB88-vdW": 1.3, "RPBE": 1.2}}, {"step": "H2* → H2(g)", "times": "13", "rev-vdW-DF2": [0.04, 0.04, 11.6, 11.5, 11.4], "r²SCAN+rVV10": [0.04, 0.04, 11.7, 11.6, 11.5], "optB88-vdW": [0.05, 0.05, 11.5, 11.4, 11.3], "RPBE": [0.0, 0.0, 12.1, 11.9, 11.8], "log10_prefactor": 11.9}, {"step": "Co* → Co(s)", "times": "2", "note": "r²SCAN+rVV10's energy is left out, since the adatom's borrowed change with spin wouldn't cancel against the solid's own. That functional's simulation still uses it.", "reaction_energy_eV": {"rev-vdW-DF2": -0.96, "optB88-vdW": -0.91, "RPBE": -0.7}}, {"step": "2/9 Co(s) + Al* → 1/9 Co2Al9(s)", "times": "9", "reaction_energy_eV": {"rev-vdW-DF2": 0.15, "r²SCAN+rVV10": 0.2, "optB88-vdW": 0.17, "RPBE": -0.04}}]}, {"dose": "AlH3(N(CH3)3)", "sum": "13 AlH3(N(CH3)3)(g) + 4 AlCl* + 2 CHC* + 2 C2* → 4 AlCl(g) + 13 Al* + 13 N(CH3)3(g) + 4 C2H4(g) + 25/2 H2(g)", "steps": [{"step": "AlH3(N(CH3)3)(g) → AlH3(N(CH3)3)*", "times": "13", "rev-vdW-DF2": [-3.44, 0.0, 4.9, 4.9, 4.9], "r²SCAN+rVV10": [-3.92, 0.0, 4.9, 4.9, 4.9], "optB88-vdW": [-3.29, 0.0, 4.9, 4.9, 4.9], "RPBE": [-2.48, 0.0, 4.9, 4.9, 4.9]}, {"step": "AlH3(N(CH3)3)* → AlH3* + N(CH3)3*", "times": "13", "rev-vdW-DF2": [0.28, 0.77, 6.4, 7.8, 8.7], "r²SCAN+rVV10": [0.37, 5.3, 6.9, 7.9], "optB88-vdW": [0.28, 0.76, 6.5, 7.9, 8.8], "RPBE": [0.38, 0.59, 8.3, 9.4, 10.1], "bonds_at_the_saddle": "Al–N 3.66 Å", "log10_prefactor": 14.6}, {"step": "N(CH3)3* → N(CH3)3(g)", "times": "13", "rev-vdW-DF2": [0.93, 0.93, 7.6, 9.1, 10.2], "r²SCAN+rVV10": [0.97, 0.97, 7.2, 8.8, 9.9], "optB88-vdW": [1.02, 1.02, 6.7, 8.4, 9.5], "RPBE": [0.07, 0.07, 13.0, 13.1, 13.1], "log10_prefactor": 17.3}, {"step": "AlH3* → AlH2* + H*", "times": "13", "rev-vdW-DF2": [-0.16, 0.01, 13.0, 13.1, 13.1], "r²SCAN+rVV10": [-0.15, 0.02, 13.0, 13.1, 13.1], "optB88-vdW": [-0.16, 0.02, 13.0, 13.1, 13.1], "RPBE": [-0.16, 0.01, 13.0, 13.1, 13.1], "bonds_at_the_saddle": "Al–H 2.23 Å", "log10_prefactor": 13.2}, {"step": "AlH2* → AlH* + H*", "times": "13", "rev-vdW-DF2": [-0.11, 0.03, 13.0, 13.1, 13.1], "r²SCAN+rVV10": [-0.08, 0.04, 13.0, 13.1, 13.1], "optB88-vdW": [-0.09, 0.04, 13.0, 13.1, 13.1], "RPBE": [-0.09, 0.04, 13.0, 13.1, 13.1], "bonds_at_the_saddle": "Al–H 2.32 Å", "log10_prefactor": 13.3}, {"step": "AlCl* → AlCl(g)", "times": "4", "rev-vdW-DF2": [2.99, 2.99, -15.3, -9.9, -6.1], "r²SCAN+rVV10": [3.54, 3.54, -21.0, -14.6, -10.2], "optB88-vdW": [2.92, 2.92, -14.5, -9.2, -5.6], "RPBE": [2.64, 2.64, -11.4, -6.7, -3.4], "log10_prefactor": 16.5}, {"step": "AlH* → Al* + H*", "times": "13", "rev-vdW-DF2": [-0.25, 0.16, 11.8, 12.1, 12.3], "r²SCAN+rVV10": [0.16, 11.8, 12.0, 12.2], "optB88-vdW": [-0.16, 0.23, 11.1, 11.4, 11.7], "RPBE": [-0.08, 0.3, 10.3, 10.8, 11.2], "bonds_at_the_saddle": "Al–H 2.10 Å", "log10_prefactor": 13.5}, {"step": "C2* + H* → CHC*", "times": "2", "rev-vdW-DF2": [-0.28, 1.02, 2.3, 4.2, 5.5], "r²SCAN+rVV10": [-0.32, 1.02, 2.3, 4.2, 5.5], "optB88-vdW": [-0.27, 1.06, 1.8, 3.8, 5.2], "RPBE": [-0.35, 0.99, 2.5, 4.4, 5.7], "bonds_at_the_saddle": "C–H 1.62 Å", "log10_prefactor": 13.1}, {"step": "CHC* + H* → CH2C*", "times": "4", "rev-vdW-DF2": [0.02, 0.92, 3.8, 5.5, 6.7], "r²SCAN+rVV10": [0.06, 0.96, 3.3, 5.1, 6.4], "optB88-vdW": [0.0, 0.95, 3.4, 5.2, 6.5], "RPBE": [-0.16, 0.81, 4.9, 6.4, 7.5], "bonds_at_the_saddle": "C–H 1.48 Å", "log10_prefactor": 13.6}, {"step": "CH2C* + H* → CH2CH*", "times": "4", "rev-vdW-DF2": [0.51, 3.4, 5.1, 6.2], "r²SCAN+rVV10": [0.62, 1.01, 2.1, 4.0, 5.3], "optB88-vdW": [0.47, 0.86, 3.6, 5.2, 6.4], "RPBE": [0.46, 0.91, 3.1, 4.8, 6.0], "bonds_at_the_saddle": "C–H 1.58 Å", "log10_prefactor": 12.8}, {"step": "CH2CH* + H* → C2H4*", "times": "4", "rev-vdW-DF2": [0.2, 0.5, 7.4, 8.4, 9.1], "r²SCAN+rVV10": [0.22, 0.52, 7.3, 8.3, 9.0], "optB88-vdW": [0.18, 0.52, 7.3, 8.3, 9.0], "RPBE": [0.16, 0.51, 7.4, 8.3, 9.0], "bonds_at_the_saddle": "C–H 1.70 Å", "log10_prefactor": 12.8}, {"step": "C2H4* → C2H4(g)", "times": "4", "rev-vdW-DF2": [1.4, 1.4, 2.4, 5.0, 6.7], "r²SCAN+rVV10": [1.69, 1.69, -0.7, 2.4, 4.5], "optB88-vdW": [1.25, 1.25, 4.0, 6.3, 7.8], "RPBE": [0.61, 0.61, 10.8, 11.9, 12.6], "log10_prefactor": 17.2}, {"step": "2 H* → H2*, with no saddle by assumption", "times": "25/2", "values": "as above"}, {"step": "H2* → H2(g)", "times": "25/2", "values": "as above"}]}]}, "competing_reactions": {"fastest_steps_of_each_reactant_and_ligand": {"Co(tmeda)Cl2*": [{"step": "Co(tmeda)Cl2* → Co(tmeda)Cl* + Cl*", "values": "as above"}, {"step": "Co(tmeda)Cl2* + AlH3* → Co(tmeda)Cl* + AlH3Cl*", "note": "Its top isn't a converged saddle, but is held where a learned potential's was. In DFT further bonds parted beyond its top.", "rev-vdW-DF2": [-0.78, 10.7, 10.9, 11.1], "r²SCAN+rVV10": [0.09, 11.1, 11.3, 11.5], "optB88-vdW": [-0.84, 0.09, 11.1, 11.3, 11.5], "RPBE": [-0.83, 0.22, 9.7, 10.1, 10.5], "log10_prefactor": 12.1}, {"step": "Co(tmeda)Cl2* → CoCl2* + tmeda*", "note": "Its top isn't a converged saddle, but is held where a learned potential's was.", "rev-vdW-DF2": [-0.27, 7.3, 8.4, 9.2], "r²SCAN+rVV10": [5.6, 7.0, 8.0], "optB88-vdW": [-0.23, 0.79, 6.5, 7.8, 8.6], "RPBE": [0.08, 0.87, 5.6, 7.0, 8.0], "log10_prefactor": 14.7}, {"step": "Co(tmeda)Cl2* → Co(tmeda)Cl2(g)", "rev-vdW-DF2": [2.05, 2.05, -2.2, 1.5, 4.0], "r²SCAN+rVV10": [5.5, 7.8, 9.4], "optB88-vdW": [2.04, 2.04, -2.1, 1.5, 4.0], "RPBE": [0.16, 0.16, 13.0, 13.1, 13.1], "log10_prefactor": 19.4}], "AlH3(N(CH3)3)*": [{"step": "AlH3(N(CH3)3)* → AlH2(N(CH3)3)* + H*", "rev-vdW-DF2": [-0.15, 0.04, 13.0, 13.1, 13.1], "r²SCAN+rVV10": [-0.28, 0.05, 12.9, 13.0, 13.0], "optB88-vdW": [-0.03, 0.05, 12.9, 12.9, 13.0], "RPBE": [-0.1, 0.04, 13.0, 13.1, 13.1], "bonds_at_the_saddle": "Al–H 2.31 Å", "log10_prefactor": 13.4}, {"step": "AlH3(N(CH3)3)* → AlH3* + N(CH3)3*", "values": "as above"}, {"step": "AlH3(N(CH3)3)* → AlH3(N(CH3)3)(g)", "rev-vdW-DF2": [3.44, 3.44, -18.8, -12.6, -8.3], "r²SCAN+rVV10": [3.92, 3.92, -24.0, -16.8, -11.9], "optB88-vdW": [3.29, 3.29, -17.3, -11.3, -7.2], "RPBE": [2.48, 2.48, -8.6, -4.1, -1.1], "log10_prefactor": 17.6}], "tmeda*": [{"step": "tmeda* → CH3N(CH3)CH2CHN(CH3)CH3* + H*", "rev-vdW-DF2": [-0.57, 0.58, 8.5, 9.4, 10.0], "r²SCAN+rVV10": [-0.8, 0.34, 11.0, 11.4, 11.7], "optB88-vdW": [-0.39, 6.9, 8.0, 8.8], "RPBE": [-0.23, 7.0, 8.1, 8.9], "bonds_at_the_saddle": "C–H 1.69 Å", "log10_prefactor": 14.5}, {"step": "tmeda* → CH3N(CH2)CH2CH2N(CH3)CH3* + H*", "rev-vdW-DF2": [-0.42, 0.62, 7.5, 8.4, 9.1], "r²SCAN+rVV10": [-0.71, 0.55, 8.3, 9.1, 9.7], "optB88-vdW": [-0.19, 0.75, 6.2, 7.3, 8.2], "RPBE": [-0.19, 0.8, 5.7, 6.9, 7.8], "bonds_at_the_saddle": "C–H 1.46 Å", "log10_prefactor": 13.9}, {"step": "tmeda* → tmeda(g)", "rev-vdW-DF2": [1.36, 1.36, 5.2, 7.5, 9.1], "r²SCAN+rVV10": [1.4, 1.4, 4.7, 7.1, 8.8], "optB88-vdW": [1.49, 1.49, 3.8, 6.4, 8.1], "RPBE": [0.0, 13.0, 13.1, 13.1], "log10_prefactor": 19.4}], "N(CH3)3*": [{"step": "N(CH3)3* → N(CH3)3(g)", "values": "as above"}, {"step": "N(CH3)3* → CH3N(CH2)CH3* + H*", "rev-vdW-DF2": [-0.44, 0.56, 7.8, 8.6, 9.2], "r²SCAN+rVV10": [-0.64, 0.46, 8.9, 9.5, 10.0], "optB88-vdW": [-0.25, 0.69, 6.5, 7.5, 8.2], "RPBE": [-0.1, 0.8, 5.2, 6.5, 7.4], "bonds_at_the_saddle": "C–H 1.44 Å", "log10_prefactor": 13.5}]}, "the_precursor_alone": {"about": "One dose and purge of the precursor on the clean face at 400 °C, in rev-vdW-DF2's simulation.", "gases_given_off_less_taken_up_per_nm2": {"H2(g)": 17, "HCN(g)": 4.3, "Co(tmeda)Cl2(g)": -2.4, "tmeda(g)": 0.057, "C2H4(g)": 0.014, "AlCl3(g)": 0.0076}, "left_on_each_nm2": {"AlCl*": 4.8, "C2*": 4.2, "CCNC*": 0.42, "Co*": 0.3}, "one_of_its_routes": "2 CoAl(s) + Co(tmeda)Cl2(g) → 3 Co(s) + 2 AlCl* + 2 HCN(g) + 7 H2(g) + 2 C2*", "steps": [{"step": "Co(tmeda)Cl2(g) → Co(tmeda)Cl2*", "values": "as above"}, {"step": "Co(tmeda)Cl2* → Co(tmeda)Cl* + Cl*", "values": "as above"}, {"step": "Co(tmeda)Cl* → Co(tmeda)* + Cl*", "values": "as above"}, {"step": "Co(tmeda)* → Co(CH3N(CH2)CH2CH2N(CH3)CH3)* + H*", "values": "as above"}, {"step": "Co(CH3N(CH2)CH2CH2N(CH3)CH3)* → Co* + CH3N(CH2)CH2CH2N(CH3)CH3*", "values": "as above"}, {"step": "CH3N(CH2)CH2CH2N(CH3)CH3* → CH3N(CH)CH2CH2N(CH3)CH3* + H*", "values": "as above"}, {"step": "CH3N(CH)CH2CH2N(CH3)CH3* → CH3N(CH)CH2CH2N(CH2)CH3* + H*", "values": "as above"}, {"step": "CH3N(CH)CH2CH2N(CH2)CH3* → CH3N(C)CH2CH2N(CH2)CH3* + H*", "values": "as above"}, {"step": "CH3N(C)CH2CH2N(CH2)CH3* → CH3N(C)CH2CH2N(CH)CH3* + H*", "values": "as above"}, {"step": "CH3N(C)CH2CH2N(CH)CH3* → CH3N(C)CH2CH2N(C)CH3* + H*", "values": "as above"}, {"step": "CH3N(C)CH2CH2N(C)CH3* → CH3N(C)CH2CH2N(C)CH2* + H*", "values": "as above"}, {"step": "CH3N(C)CH2CH2N(C)CH2* → CH3N(C)CH2CH2NC* + CH2*", "values": "as above"}, {"step": "CH3N(C)CH2CH2NC* → CH3N(C)CH2CHNC* + H*", "values": "as above"}, {"step": "CH3N(C)CH2CHNC* → CH3N(C)CH2CH* + CN*", "values": "as above"}, {"step": "CH3N(C)CH2CH* → CH3N(C)CH2C* + H*", "values": "as above"}, {"step": "CH3N(C)CH2C* → CH3NC* + CH2C*", "values": "as above"}, {"step": "CH3NC* → CH2NC* + H*", "values": "as above"}, {"step": "CH2NC* → CN* + CH2*", "values": "as above"}, {"step": "CH2C* → CHC* + H*", "values": "as above"}, {"step": "CHC* → C2* + H*", "rev-vdW-DF2": [0.28, 1.3, 0.7, 2.9, 4.5], "r²SCAN+rVV10": [0.32, 1.34, 0.3, 2.6, 4.2], "optB88-vdW": [0.27, 1.33, 0.4, 2.6, 4.2], "RPBE": [0.35, 1.34, 0.2, 2.5, 4.1], "bonds_at_the_saddle": "C–H 1.62 Å", "log10_prefactor": 14.3}, {"step": "CH2* → CH* + H*", "times": "2", "values": "as above"}, {"step": "CH* → C* + H*", "times": "2", "values": "as above"}, {"step": "CN* + H* → HCN*", "times": "2", "values": "as above"}, {"step": "HCN* → HCN(g)", "times": "2", "values": "as above"}, {"step": "2 C* → C2*", "values": "as above"}, {"step": "2 H* → H2*, with no saddle by assumption", "times": "7", "values": "as above"}, {"step": "H2* → H2(g)", "times": "7", "values": "as above"}, {"step": "Co* → Co(s)", "values": "as above"}, {"step": "CoAl(s) → Co(s) + Al*", "times": "2", "reaction_energy_eV": {"rev-vdW-DF2": 0.65, "r²SCAN+rVV10": 0.53, "optB88-vdW": 0.62, "RPBE": 0.77}}, {"step": "Al* + Cl* → AlCl*", "times": "2", "values": "as above"}]}, "by_thermodynamics": {"about": "Each reactant's most favourable overall reaction by itself or with the film, whatever its rate, among the calculated solids and this network's gases, by rev-vdW-DF2's free energy at 300 °C.", "Co(tmeda)Cl2": {"reaction": "8/3 CoAl(s) + Co(tmeda)Cl2(g) → 2/3 AlCl3(s) + 2 AlN(s) + 11/3 Co(s) + 2 C(s) + 4 CH4(g)", "electronic energy, and free energy at 200, 300 and 400 °C with each gas at 1 bar, in eV": {"rev-vdW-DF2": [-7.32, -9.41, -9.76, -10.1], "r²SCAN+rVV10": [-7.57, -9.66, -10.01, -10.35], "optB88-vdW": [-7.86, -9.95, -10.3, -10.64], "RPBE": [-6.34, -8.43, -8.78, -9.12]}, "agreement": "The functionals agree on the sign at 300 °C, where they differ by up to 1.52 eV, or 16% of its mean size."}, "AlH3(N(CH3)3)": {"reaction": "AlH3(N(CH3)3)(g) → AlN(s) + 3 CH4(g)", "electronic energy, and free energy at 200, 300 and 400 °C with each gas at 1 bar, in eV": {"rev-vdW-DF2": [-4.87, -5.97, -6.21, -6.44], "r²SCAN+rVV10": [-5.29, -6.39, -6.63, -6.86], "optB88-vdW": [-4.94, -6.04, -6.27, -6.5], "RPBE": [-4.98, -6.09, -6.32, -6.55]}, "agreement": "The functionals agree on the sign at 300 °C, where they differ by up to 0.42 eV, or 7% of its mean size."}}, "decomposition_in_the_gas": {"method": "Single points in Gaussian bases in our DFT code, on PBE0-D3(BJ) structures, for the single steps that a search with the learned potential OrbMol-v2 found likeliest. Saddles have transition-state theory's rates, and bonds that break without one a ceiling, from rejoining at every collision. The rates are for 10 Pa of the vapour in 100 Pa of N2, and are forward ones alone, so less is lost where the products rejoin. Surfaces, chains and routes of several steps aren't counted, and can be far faster. Against 5 measured rates of silanes' and aluminium alkyls' eliminations at high pressure, the rates were off by a mean factor of 18.1 in ωB97M-V, 19.8 in PBE0-D3(BJ) and 86.0 in r²SCAN-D4. As free-energy barriers, in ωB97M-V, 8 differences between them of over 0.2 eV (0.68 on average) were 29% off, and 100% had the right sign. So ωB97M-V missed our pass mark (tenfold, with differences under 50% off and 85% right in sign). No transition metal's rate was checked, nor the slowing at low pressure. These rates aren't in the simulation.", "Co(tmeda)Cl2": {"fastest_at_400_°C": "Co(tmeda)Cl2 → CoCl2 + tmeda", "doubts": ["Some of these results are doubtful; see the notes after them."], "log10 of a ceiling on the calculated channels' forward rate per second at 200, 300 and 400 °C": {"ωB97M-V": [-4.8, -0.8, 2.1], "PBE0-D3(BJ)": [-4.5, -0.5, 2.3], "r²SCAN-D4": [-4.4, -0.4, 2.4], "ωB97M(2)": [-6.2, -1.9, 1.1], "CCSD(T)": [-8.2, -3.5, -0.3]}, "notes_on_the_results": {"doubts": ["ωB97M-V's energy of Co(tmeda)Cl2 → CoCl2 + tmeda is 30 kJ/mol below CCSD(T)'s 259 (both electronic), so the main value is unsure."]}}, "AlH3(N(CH3)3)": {"fastest_at_400_°C": "AlH3(N(CH3)3) → AlH3 + N(CH3)3", "log10 of a ceiling on the calculated channels' forward rate per second at 200, 300 and 400 °C": {"ωB97M-V": [2.3, 4.2, 5.3], "PBE0-D3(BJ)": [2.3, 4.2, 5.3], "r²SCAN-D4": [2.0, 4.1, 5.2], "ωB97M(2)": [2.2, 4.2, 5.3], "CCSD(T)": [2.1, 4.1, 5.3]}}}}, "simulated_growth": {"about": "Simulated every 25 °C. Growth is the metal's atoms a nm² in the last cycle, and counts from 0.15. It's unlimited, as in chemical vapour deposition, if it's over 30 or if a dose of the precursor by itself still deposits over a quarter as much after 200 to 1,900 s of it, on the shared steps, which lack any traps or routes that this cycle's add. That deposit may then still be changing, by tenfold or more. What one reactant deposits otherwise is named at about that share, and etching is a net loss of the metal. Such rates assume an endless supply of gas. Self-limited growth needn't be saturated, since the cycle may clear the residues that stop a reactant by itself. A window is where growth is self-limited, the metal's share of the deposit is within 9 at.% of the film's, the precursor doesn't go on depositing with its residues, and no foreign solid is named. One is named only if it's favoured at the end of every dose (in unlimited growth, of the precursor's), among the elements and the incomplete set of compounds, nearly all binary, that were calculated. The face also has to hold over one atom a nm² of each of its foreign elements, even if only in whole ligands, so a solid may be favoured within a window too. Of several, the one that gains most for each of its atoms is named, though another may be more stable. Where the cycles swing, and no solid passes that test in all of them, one that passes it in over half of them is named. All four functionals put every checked deposition from a halide, a carbonyl or RuO4 too far uphill, by about half of its enthalpy's mean size, so a lack of growth, or etching, may be false even where they agree.", "doubt": "The precursor's carbon has no sink in the model's main runs, so any that stays shuts the face, and limits the growth by assumption. A lack of deposition by the precursor alone, or a window's upper end, is therefore no sign that it's stable. In the other limit, if its carbon can also become graphite with no barrier, which may be too easy, the precursor alone first goes on depositing at 500 °C in rev-vdW-DF2. Only bare C atoms and chains become graphite, so any other fragments can jam the face, and delay that by over 100 K.", "rev-vdW-DF2": {"outcomes": {"50 to 200 °C": "the cycles deposit an excess of the co-reactant's metal, with solid AlN favoured; the co-reactant by itself, from the clean face, goes on depositing its own metal", "225 °C": "the cycles deposit an excess of the co-reactant's metal, with solid C favoured; the co-reactant by itself, from the clean face, goes on depositing its own metal", "250 to 275 °C": "the cycles deposit an excess of the co-reactant's metal, off the film's composition, with solid C favoured; the co-reactant by itself, from the clean face, goes on depositing its own metal", "300 to 325 °C": "the cycles deposit an excess of the co-reactant's metal, off the film's composition, with solid AlN favoured; the co-reactant by itself, from the clean face, goes on depositing its own metal", "350 to 650 °C": "the cycles deposit an excess of the co-reactant's metal, off the film's composition, with solid C favoured; the co-reactant by itself, from the clean face, goes on depositing its own metal"}, "°C": [100, 150, 200, 250, 300, 350, 400], "Co in a cycle": [0, 0.01, 0.039, 0.17, 1.0, 1.0, 0.58], "Al in a cycle": [740000, 440000, 9600, 210000, 1700000, 9500000, 11000000], "Co from the precursor alone, with no sink for its carbon": [0, 0, 0.022, 0, 0, 0, 0], "Co from the precursor alone, if its residues can form solids, and its carbon graphite, with no barrier": [0, 0, 0.0055, 0.0067, 0, 0, 0], "atoms from AlH3(N(CH3)3) alone, in one dose after a long exposure of the clean face": [1100000, 8800000, 83000, 350000, 2000000, 9800000, 11000000], "still_changing_in_the_last_cycle": "150 to 175 °C", "C left in broken ligands by its first dose": [13, 13, 13, 11, 12, 11, 9.6]}, "r²SCAN+rVV10": {"outcomes": {"50 to 75 °C": "the cycles deposit an excess of the co-reactant's metal; the co-reactant by itself, from the clean face, goes on depositing its own metal", "100 to 500 °C": "the cycles deposit an excess of the co-reactant's metal, with solid AlN favoured; the co-reactant by itself, from the clean face, goes on depositing its own metal", "525 to 650 °C": "the cycles deposit an excess of the co-reactant's metal, with solid C favoured; the co-reactant by itself, from the clean face, goes on depositing its own metal"}, "°C": [100, 150, 200, 250, 300, 350, 400], "Co in a cycle": [0, 0, 0, 0.0064, 0, 0], "Al in a cycle": [26000, 380000, 1700000, 15000, 81000, 410000], "Co from the precursor alone, with no sink for its carbon": [0, 0, 0, 0.0057, 0.013, 0, 0], "Co from the precursor alone, if its residues can form solids, and its carbon graphite, with no barrier": [0, 0, 0, 0.0057, 0.018, 0.026, 0.0052], "atoms from AlH3(N(CH3)3) alone, in one dose after a long exposure of the clean face": [46000, 770000, 4300000, 2900000, 17000, 81000, 410000], "where_the_layer_swings_from_cycle_to_cycle_so_that_the_last_ones'_mean_is_given": "200 °C", "C left in broken ligands by its first dose": [13, 13, 13, 13, 13, 11, 9.8]}, "optB88-vdW": {"outcomes": {"50 °C": "the cycles deposit an excess of the co-reactant's metal; the co-reactant by itself, from the clean face, goes on depositing its own metal", "75 to 200 °C": "the cycles deposit an excess of the co-reactant's metal, with solid AlN favoured; the co-reactant by itself, from the clean face, goes on depositing its own metal", "225 °C": "the cycles deposit an excess of the co-reactant's metal, with solid C favoured; the co-reactant by itself, from the clean face, goes on depositing its own metal", "250 to 650 °C": "the cycles deposit an excess of the co-reactant's metal, off the film's composition, with solid C favoured; the co-reactant by itself, from the clean face, goes on depositing its own metal"}, "°C": [100, 150, 200, 250, 300, 350, 400], "Co in a cycle": [0, 0.016, 0.062, 0.25, 1.7, 1.5, 0.95], "Al in a cycle": [700000, 2600, 21000, 570000, 4300000, 11000000, 11000000], "Co from the precursor alone, with no sink for its carbon": [0, 0.0088, 0, 0, 0, 0, 0], "Co from the precursor alone, if its residues can form solids, and its carbon graphite, with no barrier": [0, 0.0092, 0, 0, 0, 0, 0], "atoms from AlH3(N(CH3)3) alone, in one dose after a long exposure of the clean face": [1400000, 11000000, 220000, 1100000, 5800000, 11000000, 11000000], "still_changing_in_the_last_cycle": "150 to 175 °C", "C left in broken ligands by its first dose": [12, 12, 12, 12, 11, 9.9, 9.0]}, "RPBE": {"outcomes": {"50 to 75 °C": "the cycles deposit an excess of the co-reactant's metal; the co-reactant by itself, from the clean face, goes on depositing its own metal", "100 °C": "the cycles deposit an excess of the co-reactant's metal, with solid Al4C3 favoured; the co-reactant by itself, from the clean face, goes on depositing its own metal", "125 to 150 °C": "the cycles deposit an excess of the co-reactant's metal, with solid AlN favoured; the co-reactant by itself, from the clean face, goes on depositing its own metal", "175 to 650 °C": "the cycles deposit an excess of the co-reactant's metal, with solid C favoured; the co-reactant by itself, from the clean face, goes on depositing its own metal"}, "°C": [100, 150, 200, 250, 300, 350, 400], "Co in a cycle": [0, 0, 0.0089, 0.08, 0.1, 0.084, 0.081], "Al in a cycle": [49, 1900, 31000, 310000, 2100000, 10000000, 11000000], "Co from the precursor alone, with no sink for its carbon": [0, 0.012, 0, 0.0051, 0.0062, 0.0078, 0.0068], "Co from the precursor alone, if its residues can form solids, and its carbon graphite, with no barrier": [0, 0.012, 0.017, 0.017, 0, 0, 0.029], "atoms from AlH3(N(CH3)3) alone, in one dose after a long exposure of the clean face": [73, 1900, 31000, 310000, 2100000, 10000000, 11000000], "still_changing_in_the_last_cycle": "50 to 75 °C", "C left in broken ligands by its first dose": [0.23, 0.32, 0.8, 0.96, 0.78, 0.63, 0.53]}, "rev-vdW-DF2, if every adsorbate crowds every other": {"50 to 75 °C": "the cycles deposit an excess of the co-reactant's metal; the co-reactant by itself, from the clean face, goes on depositing its own metal", "100 to 175 °C": "the cycles deposit an excess of the co-reactant's metal, with solid AlN favoured; the co-reactant by itself, from the clean face, goes on depositing its own metal", "200 to 225 °C": "the cycles deposit an excess of the co-reactant's metal, with solid C favoured; the co-reactant by itself, from the clean face, goes on depositing its own metal", "250 to 325 °C": "the cycles deposit an excess of the co-reactant's metal, with solid AlN favoured; the co-reactant by itself, from the clean face, goes on depositing its own metal", "350 to 650 °C": "the cycles deposit an excess of the co-reactant's metal; the co-reactant by itself, from the clean face, goes on depositing its own metal"}, "rev-vdW-DF2, if a metal atom can join or leave the film with one halogen, as at a kink": {"50 to 200 °C": "the cycles deposit an excess of the co-reactant's metal, with solid AlN favoured; the co-reactant by itself, from the clean face, goes on depositing its own metal", "225 °C": "the cycles deposit an excess of the co-reactant's metal, with solid C favoured; the co-reactant by itself, from the clean face, goes on depositing its own metal", "250 to 275 °C": "the cycles deposit an excess of the co-reactant's metal, off the film's composition, with solid C favoured; the co-reactant by itself, from the clean face, goes on depositing its own metal", "300 to 325 °C": "the cycles deposit an excess of the co-reactant's metal, off the film's composition, with solid AlN favoured; the co-reactant by itself, from the clean face, goes on depositing its own metal", "350 to 650 °C": "the cycles deposit an excess of the co-reactant's metal, off the film's composition, with solid C favoured; the co-reactant by itself, from the clean face, goes on depositing its own metal"}}, "one_simulated_cycle": {"about": "Cycle 52 of rev-vdW-DF2's simulation at 250 °C, on each nm². Only the largest amounts are given.", "doses": [{"dose": "Co(tmeda)Cl2", "gases_given_off_less_taken_up": {"H2(g)": 1.1, "HCN(g)": 0.45, "Co(tmeda)Cl2(g)": -0.17, "N(CH3)3(g)": 0.016}, "left_after_its_purge": {"Al*": 14, "AlCl*": 3.3, "AlH*": 3.0, "CHC*": 1.9, "C2*": 1.6, "H*": 0.69}, "change_in_solids": {"Al(s)": -0.78, "Co2Al9(s)": 0.076}}, {"dose": "AlH3(N(CH3)3)", "gases_given_off_less_taken_up": {"H2(g)": 320000, "AlH3(N(CH3)3)(g)": -210000, "N(CH3)3(g)": 210000, "C2H4(g)": 0.47, "AlCl(g)": 0.32, "HCN(g)": 0.025, "CH4(g)": 0.016}, "left_after_its_purge": {"Al*": 14, "AlH*": 3.3, "AlCl*": 2.9, "CHC*": 1.9, "C2*": 1.3, "H*": 0.8}, "change_in_solids": {"Al(s)": 210000}}]}, "simulated_window_up_to_400_°C": {"rev-vdW-DF2": "none", "r²SCAN+rVV10": "none", "optB88-vdW": "none", "RPBE": "none", "agreement": "No functional has one.", "rev-vdW-DF2, if every adsorbate crowds every other": "none", "rev-vdW-DF2, if a metal atom can join or leave the film with one halogen, as at a kink": "none"}}